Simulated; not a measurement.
{"film": "amorphous Y₂O₃", "gas": "O₂", "method": "Plane-wave PAW DFT in VASP 6.6.1, at Γ, in fixed periodic cells with one neutral molecule or atom of the gas. The learned potential PET-MAD-S 1.6, with D3, proposed the sites and paths, and chose the optimiser's steps. It knows no spin, so it was shown N₂ in place of O₂. The search can therefore miss places where O₂ takes an electron from the film or reacts with it. Any structure here was then relaxed on r²SCAN+rVV10's own forces, with a cutoff of 400 eV and VASP's standard PAW datasets for most non-metals. Those settings also gave the vibrations, and leave multiple bonds such as N₂'s about 1% too long. Energies are single points at those structures, with more accurate datasets and a cutoff of 600 eV, in r²SCAN+rVV10, rev-vdW-DF2, PBE0-D3(BJ) and r²SCAN. The last lacks long-range dispersion, and any of them may prefer another site or path than the first's. O₂ is held in its triplet. Energies have no zero-point or thermal term, unless they say so.", "cells": "The film is modelled by 6 periodic cells, with no surface, which were chosen from 12 for a low energy and a wide gap. First the learned potential PET-MAD-S 1.6 quenched them from the melt at a median of about 600 K/ps, with springs to keep hot anions from pairing. r²SCAN, in an earlier build of our DFT code, then aged each by keeping whichever of over 100 local disturbances lowered it, and r²SCAN+rVV10 relaxed it to zero stress. This case tried 5 of them, with their atoms relaxed again in VASP.", "check_against_measurements": "This case has no verdict of its own. r²SCAN+rVV10's medians, with zero-point energy, were compared with measurements by marks that were set beforehand. For He, Ne, H₂, O₂, Ar and N₂ in plain, melt-quenched amorphous SiO₂ they're 0.07 eV from silica glass's heats of solution on average, and five bind too strongly. That passes the mark of 0.1 eV, but is 64% of their mean size, so it shows little more than that they're small. SiO₂ of ordinary density that was built by bond switching does the same.", "known_errors": "These are in r²SCAN+rVV10, with percentages of the values' mean size. A case's cells scatter by 0.12 eV (33%) on average, as a standard deviation, so a median of five is itself rough. In cells of 22 films, nearly all of light elements, eight k-points, relaxing at the final settings, or single points in a second code (our DFT code) each moved the value by at most 0.006 eV (under 2%) on average, as did eight copies of the cell with one molecule, in the learned potential. A harder search from another seed found a site more than 0.05 eV lower in 1 of 30 cells, by 0.38 eV (57% of that one).", "film_alone": {"atoms_in_a_cell": {"O": 63, "Y": 42}, "density_g_per_cm3": 5.09, "median_gap_at_Γ_eV": {"r²SCAN+rVV10": 4.14, "rev-vdW-DF2": 3.66, "PBE0-D3(BJ)": 5.94, "r²SCAN": 4.21}}, "definitions": "A cell's energy of solution is that of moving one molecule or atom from the vacuum to the lowest site found in that cell, and is negative where it binds. The gas has to stay whole, with no new covalent bond, though it may bind to a metal's ion, and H₂O, NH₃, HF and H₂ to any cation. The potential relaxed it from dozens of starts in each cell, and r²SCAN+rVV10 from the lowest few of those. A real film also has rare sites that cells so small lack, which could hold the first of a gas more tightly. The gas's vibrations are harmonic, with the film held. One whose force constant is negative or under 0.05 eV/Å² is listed as soft, and is raised to that wherever it's used. The film's strain energy is that of its atoms as they stand, with the gas taken away, minus the relaxed film's. Two of the film's atoms count as bonded up to 0.33 Å beyond their covalent radii's sum, but not a metal to a metal, Si or Ge, nor two cations that only share an edge. A bond is listed as broken or made only if their distance also changes by more than 0.5 Å.", "cells_with_a_value": 5, "doubts": ["Some of these results are doubtful; see the notes after them."], "free_gas_in_r²SCAN+rVV10": {"bonds_Å": [1.224], "wavenumbers_per_cm": [1640]}, "median_energy_of_solution_eV": {"r²SCAN+rVV10": 0.08, "rev-vdW-DF2": 0.01, "PBE0-D3(BJ)": 0.8, "r²SCAN": 0.42}, "methods_with_dispersion_agree": {"on_the_sign": true, "spread_eV": 0.79, "as_a_percent_of_r²SCAN+rVV10's": 988}, "r²SCAN+rVV10's_median_with_the_gas's_zero-point_energy_eV": 0.12, "by_cell": {"cell 1": {"energy_above_the_free_gas_eV": {"r²SCAN+rVV10": 0.08, "rev-vdW-DF2": 0.01, "PBE0-D3(BJ)": 0.83, "r²SCAN": 0.42}, "r²SCAN+rVV10": {"zero-point_energy_above_the_free_gas's_eV": 0.04, "gas's_wavenumbers_per_cm": [90, 150, 200, 240, 270, 1260], "gas's_bonds_Å": [1.279], "nearest_contacts_Å": "O···O 2.54, O···Y 2.56, O···Y 2.57, O···Y 2.57, O···O 2.62, O···O 2.71", "gas's_Bader_charge": -0.51, "gas's_share_of_its_free_spin": 0.74, "from_its_centre_to_the_untouched_film's_nearest_atom_Å": 1.37, "film's_largest_move_Å": "Y 2.42", "film's_strain_energy_eV": 0.54, "film's_bonds_changed": {"broken": {"Y–O": 29}, "made": {"Y–O": 32}}, "gas's_atoms_from_its_centre_Å": "O -0.54 0.11 -0.33; O 0.54 -0.11 0.33", "film's_atoms_within_4_Å_of_that_centre": "O 0.11 2.48 1.35; O 1.08 -2.56 0.70; O 2.22 1.14 -1.47; O -1.97 -2.08 -0.42; Y 2.14 1.86 0.60; Y -1.31 2.55 -0.57; O -1.01 -1.74 2.22; Y 0.64 0.67 -2.92; Y 1.27 -1.28 2.50; Y -2.79 -0.78 1.10; O 1.38 -1.55 -2.47; O -1.38 1.50 -2.58; O 2.94 0.06 1.57; O -3.12 1.24 0.00; Y -0.96 -3.49 0.95; Y -0.96 1.82 3.18; Y 1.86 -3.19 -1.15; O -0.07 -0.06 3.99"}}, "cell 2": {"energy_above_the_free_gas_eV": {"r²SCAN+rVV10": 0.41, "rev-vdW-DF2": 0.39, "PBE0-D3(BJ)": 0.8, "r²SCAN": 0.71}, "r²SCAN+rVV10": {"zero-point_energy_above_the_free_gas's_eV": 0.04, "gas's_wavenumbers_per_cm": [100, 140, 140, 250, 300, 1320], "gas's_bonds_Å": [1.262], "nearest_contacts_Å": "O···O 2.43, O···Y 2.46, O···Y 2.54, O···O 2.65, O···O 2.74, O···O 2.77", "gas's_Bader_charge": -0.4, "gas's_share_of_its_free_spin": 0.81, "from_its_centre_to_the_untouched_film's_nearest_atom_Å": 1.74, "film's_largest_move_Å": "Y 1.19", "film's_strain_energy_eV": 0.38, "part_of_that_which_stays_once_the_film_is_relaxed_without_the_gas_eV": 0.05, "film's_bonds_changed": {"broken": {"Y–O": 4}, "made": {"Y–O": 4}}, "gas's_atoms_from_its_centre_Å": "O 0.10 -0.48 0.39; O -0.10 0.48 -0.39", "film's_atoms_within_4_Å_of_that_centre": "O -0.59 -1.17 -2.10; Y 1.91 2.04 -0.33; Y 0.76 -0.32 2.75; O -1.09 1.20 2.39; O 2.40 0.89 1.48; O 2.69 0.25 -1.51; O 0.21 3.10 0.37; O -0.89 -2.91 0.80; O -2.37 1.99 -0.94; O -3.11 -0.89 0.20; Y -1.71 0.59 -2.69; Y -2.00 -2.39 -1.00; O 1.97 -2.03 1.85; Y 3.22 -1.01 0.41; Y 1.49 -1.49 -2.70; Y -3.00 1.22 1.15; O 2.21 -2.54 -0.89; Y -2.42 -2.03 2.23; Y 0.26 2.92 2.53"}}, "cell 3": {"energy_above_the_free_gas_eV": {"r²SCAN+rVV10": 0.57, "rev-vdW-DF2": 0.49, "PBE0-D3(BJ)": 1.25, "r²SCAN": 0.9}, "r²SCAN+rVV10": {"zero-point_energy_above_the_free_gas's_eV": 0.04, "gas's_wavenumbers_per_cm": [160, 190, 230, 250, 280, 1150], "gas's_bonds_Å": [1.295], "nearest_contacts_Å": "O···O 2.40, O···O 2.43, O···Y 2.48, O···Y 2.59, O···O 2.62, O···Y 2.65", "gas's_Bader_charge": -0.6, "gas's_share_of_its_free_spin": 0.69, "from_its_centre_to_the_untouched_film's_nearest_atom_Å": 2.32, "film's_largest_move_Å": "O 0.61", "film's_strain_energy_eV": 0.51, "film's_bonds_changed": {"broken": {"Y–O": 1}, "made": {"Y–O": 1}}, "gas's_atoms_from_its_centre_Å": "O 0.22 0.51 0.34; O -0.22 -0.51 -0.34", "film's_atoms_within_4_Å_of_that_centre": "O -2.51 0.29 -0.45; O 1.72 1.13 -1.82; O 2.19 -1.37 0.95; O -0.53 0.74 2.60; Y -1.69 1.94 1.01; Y 0.43 -0.30 -2.90; Y 0.96 -0.93 2.67; Y -2.39 -1.93 -0.33; O -0.92 2.73 -1.18; Y 1.30 2.83 -0.40; O 0.37 -2.43 -2.03; O 2.55 1.70 1.02; Y 1.29 -3.06 -0.08; Y 3.32 0.06 -0.54; O -0.81 -3.33 0.61; O 0.17 3.37 1.43; O -1.64 0.24 -3.39; Y -2.70 1.71 -2.16"}}, "cell 4": {"energy_above_the_free_gas_eV": {"r²SCAN+rVV10": -0.08, "rev-vdW-DF2": -0.1, "PBE0-D3(BJ)": 0.53, "r²SCAN": 0.24}, "r²SCAN+rVV10": {"zero-point_energy_above_the_free_gas's_eV": 0.04, "gas's_wavenumbers_per_cm": [120, 150, 180, 190, 240, 1320], "gas's_bonds_Å": [1.261], "nearest_contacts_Å": "O···O 2.58, O···O 2.61, O···Y 2.62, O···Y 2.64, O···Y 2.68, O···O 2.85", "gas's_Bader_charge": -0.39, "gas's_share_of_its_free_spin": 0.81, "from_its_centre_to_the_untouched_film's_nearest_atom_Å": 2.05, "film's_largest_move_Å": "O 1.23", "film's_strain_energy_eV": 0.31, "part_of_that_which_stays_once_the_film_is_relaxed_without_the_gas_eV": 0.19, "film's_bonds_changed": {"broken": {"Y–O": 1}, "made": {"Y–O": 1}}, "gas's_atoms_from_its_centre_Å": "O -0.45 -0.07 0.44; O 0.45 0.07 -0.44", "film's_atoms_within_4_Å_of_that_centre": "O 1.77 0.66 2.07; O -2.34 1.42 -1.14; Y 2.59 1.46 0.15; O 1.07 -2.84 0.33; O -2.54 -1.56 0.72; O 0.45 1.18 -2.80; Y -0.45 0.97 2.91; O -0.46 -2.26 -2.16; Y 1.34 -0.88 -2.74; Y -0.50 2.75 -1.57; Y -0.79 -2.67 1.58; O 1.13 3.10 -0.08; O -1.20 -1.04 3.09; O 3.26 -0.11 -1.43; Y -3.51 0.45 0.43; O -2.52 1.16 2.26"}}, "cell 5": {"energy_above_the_free_gas_eV": {"r²SCAN+rVV10": -0.07, "rev-vdW-DF2": -0.15, "PBE0-D3(BJ)": 0.74, "r²SCAN": 0.27}, "r²SCAN+rVV10": {"zero-point_energy_above_the_free_gas's_eV": 0.04, "gas's_wavenumbers_per_cm": [100, 140, 180, 270, 310, 1260], "gas's_bonds_Å": [1.274], "nearest_contacts_Å": "O···Y 2.47, O···Y 2.48, O···O 2.59, O···Y 2.68, O···O 2.79, O···O 2.80", "gas's_Bader_charge": -0.49, "gas's_share_of_its_free_spin": 0.74, "from_its_centre_to_the_untouched_film's_nearest_atom_Å": 1.03, "film's_largest_move_Å": "Y 1.83", "film's_strain_energy_eV": 0.26, "film's_bonds_changed": {"broken": {"Y–O": 9}, "made": {"Y–O": 8}}, "gas's_atoms_from_its_centre_Å": "O 0.22 -0.56 -0.21; O -0.22 0.56 0.21", "film's_atoms_within_4_Å_of_that_centre": "O 1.84 0.56 2.10; Y -0.27 -1.36 -2.49; O -2.33 -0.17 -1.69; Y -0.30 1.37 2.55; O 2.85 0.47 -0.43; O 0.47 0.71 -2.80; Y 2.58 -1.16 0.91; O -2.17 0.13 2.17; Y -3.01 0.94 0.27; O 1.00 -2.55 1.63; O -1.62 2.75 0.18; Y 2.72 2.21 0.80; O 0.17 -3.34 -1.60; O 1.34 3.44 -0.57; O 2.12 -1.65 -2.69; Y 2.83 0.44 -2.55; Y 0.43 2.91 -2.57; O 1.03 3.16 2.21"}}}, "notes_on_the_results": {"doubts": ["At cell 1's lowest site, the film has settled 1.57 eV below its first form, even with the gas taken out, so that energy counts from the settled film.", "At cell 1's lowest site, the gas has taken 0.5 of an electron, so it's partly an ion, which semilocal functionals tend to favour.", "At cell 1's lowest site, some of the gas's spin has passed to the film.", "At cell 2's lowest site, the gas has taken 0.4 of an electron, so it's partly an ion, which semilocal functionals tend to favour.", "At cell 3's lowest site, the gas has taken 0.6 of an electron, so it's partly an ion, which semilocal functionals tend to favour.", "At cell 3's lowest site, some of the gas's spin has passed to the film.", "At cell 4's lowest site, the gas has taken 0.4 of an electron, so it's partly an ion, which semilocal functionals tend to favour.", "At cell 5's lowest site, the gas has taken 0.5 of an electron, so it's partly an ion, which semilocal functionals tend to favour.", "At cell 5's lowest site, some of the gas's spin has passed to the film.", "At cell 5's lowest site, r²SCAN+rVV10's gap is only 0.23 eV, so another electronic state may be lower."]}, "run_times": ["r²SCAN+rVV10 relaxation and vibrations of the free gas, in VASP (2 atoms): 442 s on 16 vCPUs (AMD EPYC).", "single points in r²SCAN+rVV10, then rev-vdW-DF2, then r²SCAN, then PBE0-D3(BJ), in VASP, 16 runs (2 to 107 atoms): 340 to 11,164 s each on 16 vCPUs (AMD EPYC, Intel Xeon).", "r²SCAN+rVV10 relaxation of the film alone, in VASP, 14 runs (105 atoms): 367 to 2,975 s each on 16 vCPUs (AMD EPYC, Intel Xeon).", "the search for sites and paths with the learned potential PET-MAD-S 1.6, 5 runs (107 atoms): 2,409 to 11,735 s each on 16 vCPUs (AMD EPYC, Intel Xeon).", "r²SCAN+rVV10 relaxation of the gas at a site, in VASP, 12 runs (107 atoms): 1,848 to 4,445 s each on 16 vCPUs (AMD EPYC, Intel Xeon).", "r²SCAN+rVV10 search for the saddle at a top, in VASP, 35 runs (107 atoms): 1,226 to 18,347 s each on 16 vCPUs (AMD EPYC, Intel Xeon).", "r²SCAN+rVV10 relaxations from both sides of the highest top, in VASP, 3 runs (107 atoms): 2,441 to 8,925 s each on 16 vCPUs (AMD EPYC, Intel Xeon).", "single points in r²SCAN+rVV10, in VASP, 8 runs (105 atoms): 404 to 654 s each on 16 vCPUs (AMD EPYC, Intel Xeon).", "r²SCAN+rVV10 vibrations of the gas in the held film, in VASP, 8 runs (107 atoms): 2,555 to 5,170 s each on 16 vCPUs (AMD EPYC, Intel Xeon)."]}